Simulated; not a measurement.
{"formula": "InP", "space_group": "P6_3mc", "property": "point defect", "of": {"defect": "O on P's site"}, "method": {"name": "DD-RSH-CAM supercell at one k-point, with the atoms held where r²SCAN+rVV10 left them after a search in PBEsol, and corrected for its size", "program": "VASP 6.6.1, with our DFT code for the band gap and the permittivities, and pydefect 0.10.1 for the correction", "known_error": "Seventeen donors' levels were 0.19 eV from measured ones on average, but the six deeper than 0.1 eV were 0.4 off and the worst 1.7."}, "notes": ["Charges from +1 to −1 were calculated, in a supercell of 48 atoms whose images lie 10.8 Å apart. There, at one mean-value k-point, away from Γ, VASP relaxed eight defect structures with PBEsol, and then, with r²SCAN+rVV10, the best at each charge that the defect held. A relaxation stops, often at its first step in the second functional, once it is predicted to gain under 4 meV more in the first or 8 meV in the second, and that gain is counted. One that runs out of steps may have up to 50 meV left. The size correction (after Kumagai and Oba) uses a static permittivity of 11.8 to 12.5 by axis.", "Only the nearest neighbours are listed, so longer bonds may be left out.", "The remaining notes are on the crystal's structure and ground state.", "The gap in r²SCAN+rVV10 is typically 20 to 30% too narrow, by our tests."], "caution": "Some of these results are doubtful; see the notes after them.", "structure": {"cell": {"a": 4.155, "c": 6.82}, "sites": [["In", "2b", "1/3", "2/3", 0], ["P", "2b", "1/3", "2/3", 0.3745]], "relaxed_in": "r²SCAN+rVV10", "starting_structure": "a calculated one from the Open Quantum Materials Database"}, "values": {"host_band_gap_eV": 1.54, "stable_charges": [1, 0, -1], "transition_levels": [{"charges": "+1/0", "above_valence_band_eV": 1.15, "below_conduction_band_eV": 0.4}, {"charges": "0/-1", "above_valence_band_eV": 1.48, "below_conduction_band_eV": 0.06}]}, "ground_state": {"method": "r²SCAN+rVV10", "program": "our DFT code", "energy_above_hull_meV_per_atom": 0, "magnetic_order": "none"}, "notes_on_the_results": {"notes": ["VASP then ran DD-RSH-CAM on three of the defect's structures and on the perfect cell, with the atoms held. Those are the states that were stable in r²SCAN or might become so, and the hybrid hasn't tested any other charge. The valence-band top is the perfect cell's highest level, moved by r²SCAN's step from its k-point to the true top, and the gap of 1.5 eV is DD-RSH-CAM's by our DFT code. DD-RSH-CAM's share of exact exchange falls from 100% at short range to 11% at long range, which is the inverse of the crystal's electronic permittivity, and is half way between at 0.4 Å.", "As the Fermi level rises through the gap, the defect's charge goes from +1 to 0, then −1. (+1/0) lies 1.15 eV above the valence-band top and 0.40 eV below the conduction-band bottom. (0/−1) lies 1.48 eV above the valence-band top and 0.06 eV below the conduction-band bottom.", "Counting from the valence-band top, the study from r²SCAN+rVV10's energies, in HSE06's gap of 1.5 eV, has (+1/0) at 1.04 eV; (0/−1) at 1.37 eV. That puts (+1/0) 0.44 eV and (0/−1) 0.11 eV below HSE06's conduction-band bottom.", "At a charge of +1, it has 4 In at 2.32 to 2.34 Å, where P had 4 In at 2.55 Å. At a charge of 0, with one unpaired electron and 46% of the atoms' spin on four In, it has 4 In at 2.29 Å, where P had 4 In at 2.55 Å. At a charge of −1, it has 4 In at 2.26 Å, where P had 4 In at 2.55 Å.", "The level (0/−1) lies so near the conduction-band bottom that the charge −1 may not be stable.", "Another form of this crystal is 5 meV per atom lower, so this one may be unstable to a distortion that this supercell can't hold."]}, "run_times": {"this_property": ["Our DFT code, r²SCAN DFPT permittivity and Born charges with their ground state (4 atoms, 320 k-points, 847-point k-mesh for the density and further k-points of its own for the field's response): 66 s on 4 vCPUs (AMD EPYC).", "Our DFT code, RPA@r²SCAN dielectric matrix at one q-point with its ground state (4 atoms, 2×2×2 k-mesh, 915 empty bands, 150 eV screening cutoff): 6 s on 16 vCPUs (AMD EPYC).", "Our DFT code, DD-RSH-CAM single point (4 atoms, 196 k-points): 14 s on 16 vCPUs (AMD EPYC).", "Our DFT code, r²SCAN single point, 2 runs (4 atoms): 5 s (144 k-points) and 6 s (486 k-points) on 4 vCPUs (AMD EPYC).", "Our DFT code, r²SCAN single point with band energies, 3 runs (4 atoms): from 6 s (245 k-points, bands at 4 k-points) to 9 s (144 k-points, bands at 3 k-points) on 4 vCPUs, summing to 23 s.", "Our DFT code, HSE06 single point (4 atoms, 196 k-points): 13 s on 16 vCPUs (AMD EPYC).", "Our DFT code, r²SCAN DFPT Γ-point phonons, permittivity and Born charges with their ground state (4 atoms, 320 k-points, 847-point k-mesh for the density and further k-points of its own for the field's response): 73 s on 4 vCPUs (AMD EPYC).", "pydefect, finite-size charge corrections, 10 runs: 2 s each on 4 vCPUs, summing to 20 s.", "Its runs, timed or not, include those on the perfect crystal, and the semilocal search for the defect's structures."]}}